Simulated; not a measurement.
{"formula": "C12H20Cl2PdS2", "space_group": "P-1", "property": "electric field gradients and quadrupole couplings", "method": {"name": "r²SCAN+rVV10", "program": "dft", "known_error": "In our tests on 74 crystals, 83 quadrupole couplings of various elements lay typically 10% from the measured ones, and within 25% four times in five, though small ones can be far off."}, "notes": ["The gradients are for atoms at rest. Vzz is the tensor's principal value of largest size. A coupling is the size of eQVzz/h, for the isotope's tabulated quadrupole moment Q (Stone, IAEA, INDC(NDS)-0833, 2021). A site's number counts its element's sites in the structure's order.", "Our tests had no ²H. Where water or a CH₃, NH₃ or NH₄ group turns, a measured coupling is an average, and can be far smaller.", "The remaining notes are on the crystal's structure and ground state.", "In a crystal of molecules, the gap in r²SCAN+rVV10 was typically 35 to 45% narrower than by G₀W₀ in our tests."], "caution": "Some of these results are doubtful; see the notes after them.", "structure": {"cell": {"a": 6.088, "b": 6.653, "c": 17.728, "alpha": 83.38, "beta": 80.08, "gamma": 81.72}, "sites": [["Pd", "1a", 0, 0, 0], ["Pd", "1h", 0.5, 0.5, 0.5], ["C", "2i", 0.035, 0.7668, 0.4343], ["C", "2i", 0.0285, 0.7731, 0.8328], ["C", "2i", 0.0859, 0.5581, 0.806], ["C", "2i", 0.1016, 0.5961, 0.379], ["C", "2i", 0.1997, 0.0164, 0.3314], ["C", "2i", 0.2134, 0.9119, 0.4122], ["C", "2i", 0.2355, 0.8854, 0.8117], ["C", "2i", 0.2566, 0.4426, 0.8569], ["C", "2i", 0.2675, 0.8444, 0.2763], ["C", "2i", 0.2959, 0.5965, 0.9092], ["C", "2i", 0.3178, 0.6473, 0.3274], ["C", "2i", 0.4102, 0.7693, 0.8609], ["H", "2i", 0.028, 0.409, 0.6562], ["H", "2i", 0.0639, 0.5195, 0.1862], ["H", "2i", 0.0328, 0.7039, 0.4939], ["H", "2i", 0.0285, 0.0918, 0.3301], ["H", "2i", 0.1264, 0.1413, 0.1819], ["H", "2i", 0.1297, 0.1484, 0.5713], ["H", "2i", 0.1304, 0.4462, 0.4102], ["H", "2i", 0.1334, 0.8267, 0.2448], ["H", "2i", 0.1567, 0.5703, 0.7448], ["H", "2i", 0.189, 0.3115, 0.891], ["H", "2i", 0.1924, 0.0438, 0.8251], ["H", "2i", 0.2243, 1.0124, 0.4551], ["H", "2i", 0.2959, 0.8849, 0.7498], ["H", "2i", 0.3136, 0.1328, 0.3175], ["H", "2i", 0.3711, 0.5304, 0.9591], ["H", "2i", 0.4164, 0.5208, 0.2983], ["H", "2i", 0.4173, 0.387, 0.8236], ["H", "2i", 0.4132, 0.8756, 0.2336], ["H", "2i", 0.4606, 0.8698, 0.8976], ["H", "2i", 0.4382, 0.2976, 0.1749], ["S", "2i", 0.0046, 0.7144, 0.9379], ["S", "2i", 0.4769, 0.7367, 0.3943], ["Cl", "2i", 0.2651, 0.8265, 0.0716], ["Cl", "2i", 0.3818, 0.751, 0.5838]], "relaxed_in": "r²SCAN+rVV10", "starting_structure": "a measured one from the Crystallography Open Database"}, "values": {"sites": {"Pd1": {"Vzz_1e21_V_per_m2": null}, "Pd2": {"Vzz_1e21_V_per_m2": null}, "C1": {"Vzz_1e21_V_per_m2": -1.09, "asymmetry": 0.92}, "C2": {"Vzz_1e21_V_per_m2": 3.09, "asymmetry": 0.22}, "C3": {"Vzz_1e21_V_per_m2": -0.99, "asymmetry": 0.82}, "C4": {"Vzz_1e21_V_per_m2": -0.99, "asymmetry": 0.93}, "C5": {"Vzz_1e21_V_per_m2": -1.03, "asymmetry": 0.77}, "C6": {"Vzz_1e21_V_per_m2": 3.39, "asymmetry": 0.25}, "C7": {"Vzz_1e21_V_per_m2": -0.95, "asymmetry": 0.8}, "C8": {"Vzz_1e21_V_per_m2": -1.05, "asymmetry": 0.74}, "C9": {"Vzz_1e21_V_per_m2": 0.91, "asymmetry": 0.99}, "C10": {"Vzz_1e21_V_per_m2": 3.28, "asymmetry": 0.27}, "C11": {"Vzz_1e21_V_per_m2": 3.17, "asymmetry": 0.12}, "C12": {"Vzz_1e21_V_per_m2": -1.16, "asymmetry": 0.63}, "H1": {"Vzz_1e21_V_per_m2": 2.77, "asymmetry": 0.02, "isotope": "2H", "quadrupole_coupling_size_MHz": 0.191, "highest_NQR_line_MHz": 0.144}, "H2": {"Vzz_1e21_V_per_m2": 2.73, "asymmetry": 0.02, "isotope": "2H", "quadrupole_coupling_size_MHz": 0.188, "highest_NQR_line_MHz": 0.142}, "H3": {"Vzz_1e21_V_per_m2": 2.78, "asymmetry": 0.02, "isotope": "2H", "quadrupole_coupling_size_MHz": 0.192, "highest_NQR_line_MHz": 0.145}, "H4": {"Vzz_1e21_V_per_m2": 2.71, "asymmetry": 0.01, "isotope": "2H", "quadrupole_coupling_size_MHz": 0.188, "highest_NQR_line_MHz": 0.141}, "H5": {"Vzz_1e21_V_per_m2": 2.84, "asymmetry": 0.02, "isotope": "2H", "quadrupole_coupling_size_MHz": 0.196, "highest_NQR_line_MHz": 0.148}, "H6": {"Vzz_1e21_V_per_m2": 2.7, "asymmetry": 0.0, "isotope": "2H", "quadrupole_coupling_size_MHz": 0.187, "highest_NQR_line_MHz": 0.14}, "H7": {"Vzz_1e21_V_per_m2": 2.78, "asymmetry": 0.03, "isotope": "2H", "quadrupole_coupling_size_MHz": 0.192, "highest_NQR_line_MHz": 0.145}, "H8": {"Vzz_1e21_V_per_m2": 2.75, "asymmetry": 0.03, "isotope": "2H", "quadrupole_coupling_size_MHz": 0.19, "highest_NQR_line_MHz": 0.144}, "H9": {"Vzz_1e21_V_per_m2": 2.7, "asymmetry": 0.01, "isotope": "2H", "quadrupole_coupling_size_MHz": 0.187, "highest_NQR_line_MHz": 0.14}, "H10": {"Vzz_1e21_V_per_m2": 2.72, "asymmetry": 0.03, "isotope": "2H", "quadrupole_coupling_size_MHz": 0.188, "highest_NQR_line_MHz": 0.142}, "H11": {"Vzz_1e21_V_per_m2": 2.76, "asymmetry": 0.02, "isotope": "2H", "quadrupole_coupling_size_MHz": 0.191, "highest_NQR_line_MHz": 0.144}, "H12": {"Vzz_1e21_V_per_m2": 2.81, "asymmetry": 0.02, "isotope": "2H", "quadrupole_coupling_size_MHz": 0.194, "highest_NQR_line_MHz": 0.147}, "H13": {"Vzz_1e21_V_per_m2": 2.7, "asymmetry": 0.02, "isotope": "2H", "quadrupole_coupling_size_MHz": 0.186, "highest_NQR_line_MHz": 0.14}, "H14": {"Vzz_1e21_V_per_m2": 2.75, "asymmetry": 0.01, "isotope": "2H", "quadrupole_coupling_size_MHz": 0.19, "highest_NQR_line_MHz": 0.143}, "H15": {"Vzz_1e21_V_per_m2": 2.82, "asymmetry": 0.02, "isotope": "2H", "quadrupole_coupling_size_MHz": 0.195, "highest_NQR_line_MHz": 0.147}, "H16": {"Vzz_1e21_V_per_m2": 2.81, "asymmetry": 0.02, "isotope": "2H", "quadrupole_coupling_size_MHz": 0.194, "highest_NQR_line_MHz": 0.146}, "H17": {"Vzz_1e21_V_per_m2": 2.8, "asymmetry": 0.01, "isotope": "2H", "quadrupole_coupling_size_MHz": 0.194, "highest_NQR_line_MHz": 0.146}, "H18": {"Vzz_1e21_V_per_m2": 2.77, "asymmetry": 0.03, "isotope": "2H", "quadrupole_coupling_size_MHz": 0.192, "highest_NQR_line_MHz": 0.145}, "H19": {"Vzz_1e21_V_per_m2": 2.66, "asymmetry": 0.01, "isotope": "2H", "quadrupole_coupling_size_MHz": 0.184, "highest_NQR_line_MHz": 0.139}, "H20": {"Vzz_1e21_V_per_m2": 2.76, "asymmetry": 0.01, "isotope": "2H", "quadrupole_coupling_size_MHz": 0.191, "highest_NQR_line_MHz": 0.144}, "S1": {"Vzz_1e21_V_per_m2": -16.3, "asymmetry": 0.44, "isotope": "33S", "quadrupole_coupling_size_MHz": 27.4, "highest_NQR_line_MHz": 14.1}, "S2": {"Vzz_1e21_V_per_m2": -15.7, "asymmetry": 0.45, "isotope": "33S", "quadrupole_coupling_size_MHz": 26.3, "highest_NQR_line_MHz": 13.6}, "Cl1": {"Vzz_1e21_V_per_m2": 20.0, "asymmetry": 0.12, "Vzz_axis": "towards a neighbouring Pd", "isotope": "35Cl", "quadrupole_coupling_size_MHz": 39.6, "highest_NQR_line_MHz": 19.8}, "Cl2": {"Vzz_1e21_V_per_m2": 19.8, "asymmetry": 0.11, "Vzz_axis": "towards a neighbouring Pd", "isotope": "35Cl", "quadrupole_coupling_size_MHz": 39.1, "highest_NQR_line_MHz": 19.6}}}, "ground_state": {"method": "r²SCAN+rVV10", "program": "dft", "energy_above_hull_meV_per_atom": 63, "magnetic_order": "none"}, "notes_on_the_results": {"notes": ["In 10²¹ V/m², Vzz comes out as −9.84 (asymmetry 0.24) at Pd1 and −10.3 (asymmetry 0.15) at Pd2. That isn't given as a value, since it's what is left of large parts that cancel, on which our codes have disagreed.", "By Löwdin's projections, Cl1's p orbital along the axis of Vzz holds 1.63 electrons, and the two across it 1.96 each on average; Cl2's p orbital along the axis of Vzz holds 1.63 electrons, and the two across it 1.96 each on average. These counts move charge from anions to cations, so they compare only between sites with like neighbours, and to about 0.03 electron. In our tests such counts followed large changes of a gradient, but not always those of about 10%.", "Where the asymmetry is near 1, Vzz's sign and axis say little.", "The remaining notes are on the crystal's structure and ground state.", "Its volume ends 6% smaller than in the measured structure from which it began. The calculation leaves out thermal and zero-point expansion."]}, "run_times": {"this_property": ["r²SCAN+rVV10 single point with electric field gradients (74 atoms, 60 k-points): 52 s on 16 vCPUs (Intel Xeon).", "r²SCAN+rVV10 single point (74 atoms, 60 k-points): 78 s on 16 vCPUs (Intel Xeon).", "Together these used 35 vCPU-minutes."]}}